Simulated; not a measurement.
{"formula": "Y3ScSi2C", "space_group": "Immm", "property": "Bader charges", "method": {"name": "r²SCAN, with Bader's analysis of the density", "program": "our DFT code", "known_error": "In our tests on over 100 crystals, our DFT code's and VASP's mean charges of an element differed by 0.01 e in the median, and by about 0.3 e at most, in perchlorates, where our DFT code's match a calculation with all the electrons."}, "notes": ["Sites are numbered by element in the order of the structure's list, and are given only where an element's atoms differ by 0.05 e or more.", "A Bader charge is not an oxidation state: in a salt it's usually smaller, and in an alloy it also counts how the atoms share the space.", "Our own script averages the atoms' charges, and gives any maximum of the density on a bond between two like atoms of a non-metal or metalloid to those atoms.", "Electrons between the atoms, as in an electride, count as an atom's unless the density has a maximum there."], "values": {"mean_charges_e": {"Y": 1.7, "Sc": 1.59, "Si": -2.24, "C": -2.22}, "charges_of_unlike_sites_e": {"Y1": 1.65, "Y2": 1.73}, "mean_basin_volumes_Å3": {"Y": 16.5, "Sc": 11.2, "Si": 38.6, "C": 16.7}}, "structure": {"cell": {"a": 4.426, "b": 4.627, "c": 15.106}, "sites": [["Y", "2a", 0, 0, 0], ["Y", "4j", 0.5, 0, 0.333], ["Sc", "2c", 0.5, 0.5, 0], ["Si", "4j", 0.5, 0, 0.1358], ["C", "2d", 0.5, 0, 0.5]], "relaxed_in": "r²SCAN", "starting_structure": "a calculated one from the Alexandria database"}, "ground_state": {"method": "r²SCAN", "program": "our DFT code", "energy_above_hull_meV_per_atom": 44, "magnetic_order": "none"}, "run_times": {"this_property": ["Our DFT code, r²SCAN single point with Bader charges (7 atoms, 576 k-points): 28 s on 4 vCPUs (Intel Xeon)."]}}